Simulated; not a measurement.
{"formula": "HfTaMn", "space_group": "Imma", "property": "a calculation that gave no result", "of": {"calculation": "magnetocrystalline anisotropy", "settings": {"functional": "r2SCAN", "self-consistent": false}}, "method": {"name": "magnetocrystalline anisotropy, for the crystal as relaxed in r²SCAN", "program": "dft"}, "notes": ["The remaining notes are on the crystal's structure and ground state.", "r²SCAN can give a metal moments that are too large, or that the real one lacks, and can choose the wrong order."], "caution": "The crystal's structure or ground state is in some doubt; see the notes after the results.", "structure": {"cell": {"a": 5.321, "b": 5.465, "c": 7.144}, "sites": [["Hf", "4e", 0, 0.25, 0.6183], ["Ta", "4a", 0, 0, 0], ["Mn", "4c", 0.25, 0.25, 0.25]], "relaxed_in": "r²SCAN", "starting_structure": "a calculated one from the Alexandria database"}, "ground_state": {"method": "r²SCAN", "program": "dft", "energy_above_hull_meV_per_atom": 38, "magnetic_order": "ferromagnetic", "kind_of_order_is_decided_in_this_method": false}, "notes_on_the_results": {"notes": ["The anisotropy is not settled, since the spins' response to spin–orbit coupling comes out unstable. An unstable response may be the method's fault, or the calculated collinear order may be no minimum.", "The remaining notes are on the crystal's structure and ground state.", "The magnetic order is undecided, since the lowest states are too close to rank with confidence."]}, "run_times": {"this_calculation": ["r²SCAN single point with force-theorem magnetic anisotropy, stopped by an error, 3 runs (6 atoms, 7×7×7 k-mesh, spin-polarised): 26 to 48 s each on 16 vCPUs (AMD EPYC), summing to 1.7 min."]}}